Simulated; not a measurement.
{"material": "PdS₂ on MoTeSe", "family": "stacked monolayers of transition-metal dichalcogenides", "design": {"first": "MoTeSe", "second": "PdS2"}, "what": "The band offsets of one monolayer on another. The barrier for an electron is the second sheet's conduction edge less the first's, and for a hole the first's valence edge less the second's. Where a sheet's two faces are of different elements, the one named last faces the other sheet. A polar sheet's free structure may be given either way up. No sheet's stability was tested. Structures are Cartesian, in Å.", "method": "Each free sheet is relaxed in r²SCAN+rVV10 within its structure type, after a rough relaxation in PBEsol. Its band edges against the vacuum are HSE06's, with r²SCAN's shift by spin–orbit coupling. A slightly strained common cell, relaxed in r²SCAN+rVV10, adds the dipole that joining makes. It stands for a twisted or incommensurate stack, on which the spacing and binding depend. The sheets' mixing of states and screening of each other are left out, as are excitons, and an alloy is one ordered cell. All is in VASP, without spin polarisation.", "check_against_measurements": {"summary": "Five measured barriers for electrons, all between dichalcogenides of Mo, W or Pt, were missed by 0.07 eV on average, and the difference between two that share a sheet by 0.13 eV, against 0.29 for predicting no change. Three are differences of excitons' energies that neglect their binding, so are probably too small (Baranowski 2017, Catanzaro 2023, Zhao 2024), one is converted from a valence offset (Li 2021, with Goryca 2019's gaps), and the only one from tunnelling spectra was missed by 0.26 eV (Zhang 2025). No polar sheet, no sheet of Zr, Hf or Pd, and no gap or binding energy was checked.", "properties": {"barrier for electrons": {"bar": "missed, with only five measured junctions and four independent changes, where it asks for six of each (their error in a change was 0.13 eV, against 0.29 for predicting none)", "least_change_taken_as_resolved": "0.3 eV"}}, "failed": {"barrier for holes": "an error in a change of 1.12 eV, against a bar of 0.35 and 1.07 for predicting no change, mostly through three doubtful measurements among nine"}}, "caution": "Some of these results are doubtful; see the notes after them.", "first": {"name": "MoTeSe", "formula": "MoTeSe", "structure_type": "trigonal prisms, like MoS₂", "edges_against_the_facing_vacuum_eV": {"r2SCAN": {"valence": -5.721, "conduction": -4.343}, "HSE06": {"valence": -5.924, "conduction": -4.208}, "HSE06_with_spin_orbit_shift": {"valence": -5.808, "conduction": -4.215}}, "edges_in_this_cell's_zone": ["K", "K"], "gap_eV": 1.592, "least_direct_gap_eV": 1.592, "vacuum_rise_from_far_to_facing_side_eV": 0.82, "before_relaxing": {"symbols": ["Se", "Mo", "Te"], "cell": [[3.3536, 0.0, 0.0], [-1.6768, 2.904303, 0.0], [0.0, 0.0, 17.613473]], "positions": [[-0.0, 1.936202, 7.0], [0.0, 0.0, 8.674731], [-0.0, 1.936202, 10.613473]]}, "relaxed": {"symbols": ["Se", "Mo", "Te"], "cell": [[3.423682, 0.0, 0.0], [-1.711841, 2.964995, 0.0], [0.0, 0.0, 17.458476]], "positions": [[-0.0, 1.976664, 7.0], [-0.0, 0.0, 8.606471], [-0.0, 1.976664, 10.458476]]}}, "second": {"name": "PdS2", "formula": "PdS2", "structure_type": "pentagons, like PdSe₂", "edges_against_the_facing_vacuum_eV": {"r2SCAN": {"valence": -5.717, "conduction": -4.298}, "HSE06": {"valence": -6.219, "conduction": -3.982}, "HSE06_with_spin_orbit_shift": {"valence": -6.212, "conduction": -3.998}}, "edges_in_this_cell's_zone": ["0.41 Å⁻¹ from Γ", "0.81 Å⁻¹ from Γ"], "gap_eV": 2.214, "least_direct_gap_eV": 2.674, "vacuum_rise_from_far_to_facing_side_eV": -0.0, "before_relaxing": {"symbols": ["Pd", "Pd", "S", "S", "S", "S"], "cell": [[5.4168, 0.0, 0.0], [0.0, 5.5388, 0.0], [0.0, 0.0, 15.3176]], "positions": [[0.0, 0.0, 7.6588], [2.7084, 2.7694, 7.6588], [2.112552, -0.636962, 7.0], [-2.112552, 0.636962, 8.3176], [0.595848, 2.132438, 7.0], [-0.595848, -2.132438, 8.3176]]}, "relaxed": {"symbols": ["Pd", "Pd", "S", "S", "S", "S"], "cell": [[5.40475, 0.0, 0.0], [0.0, 5.522563, 0.0], [0.0, 0.0, 15.2937]], "positions": [[0.0, 0.0, 7.64685], [2.702375, 2.761282, 7.64685], [2.150235, 4.914822, 7.0], [3.254515, 0.607741, 8.2937], [0.55214, 2.15354, 7.0], [4.85261, 3.369023, 8.2937]]}}, "alignment": "type I, with both carriers lowest in MoTeSe", "barriers_from_first_into_second_eV": {"electron": 0.17, "hole": 0.452}, "stack": {"principal_strains": [[0.0012, -0.011], [0.0114, -0.0012]], "spacing_A": 3.288, "rigid_binding_meV_per_A2": 16.88, "rise_of_second_sheet_by_the_dipole_eV": -0.048, "before_relaxing": {"symbols": ["Se", "Mo", "Te", "Se", "Mo", "Te", "Se", "Mo", "Te", "Se", "Mo", "Te", "Se", "Mo", "Te", "Se", "Mo", "Te", "Se", "Mo", "Te", "Se", "Mo", "Te", "Se", "Mo", "Te", "Se", "Mo", "Te", "Se", "Mo", "Te", "Se", "Mo", "Te", "Se", "Mo", "Te", "Se", "Mo", "Te", "Se", "Mo", "Te", "Pd", "Pd", "S", "S", "S", "S", "Pd", "Pd", "S", "S", "S", "S", "Pd", "Pd", "S", "S", "S", "S", "Pd", "Pd", "S", "S", "S", "S", "Pd", "Pd", "S", "S", "S", "S"], "cell": [[12.241829, 0.0, 0.0], [-0.344537, 12.31563, 0.0], [0.0, 0.0, 22.091176]], "positions": [[4.341405, 10.126184, 10.458476], [2.94292, 11.494588, 8.852005], [4.341405, 10.126184, 7.0], [7.628862, 9.305142, 10.458476], [6.230377, 10.673546, 8.852005], [7.628862, 9.305142, 7.0], [10.916319, 8.4841, 10.458476], [9.517833, 9.852504, 8.852005], [10.916319, 8.4841, 7.0], [1.961947, 7.663058, 10.458476], [0.563461, 9.031462, 8.852005], [1.961947, 7.663058, 7.0], [5.249404, 6.842016, 10.458476], [3.850918, 8.21042, 8.852005], [5.249404, 6.842016, 7.0], [8.536861, 6.020974, 10.458476], [7.138375, 7.389378, 8.852005], [8.536861, 6.020974, 7.0], [11.824317, 5.199932, 10.458476], [10.425832, 6.568336, 8.852005], [11.824317, 5.199932, 7.0], [2.869945, 4.37889, 10.458476], [1.47146, 5.747294, 8.852005], [2.869945, 4.37889, 7.0], [6.157402, 3.557848, 10.458476], [4.758917, 4.926252, 8.852005], [6.157402, 3.557848, 7.0], [9.444859, 2.736806, 10.458476], [8.046373, 4.10521, 8.852005], [9.444859, 2.736806, 7.0], [0.490487, 1.915764, 10.458476], [11.33383, 3.284168, 8.852005], [0.490487, 1.915764, 7.0], [3.777944, 1.094722, 10.458476], [2.379458, 2.463126, 8.852005], [3.777944, 1.094722, 7.0], [7.065401, 0.27368, 10.458476], [5.666915, 1.642084, 8.852005], [7.065401, 0.27368, 7.0], [10.00832, 11.768268, 10.458476], [8.954372, 0.821042, 8.852005], [10.00832, 11.768268, 7.0], [1.053949, 10.947226, 10.458476], [0.0, 0.0, 8.852005], [1.053949, 10.947226, 7.0], [7.379468, 10.022504, 14.444326], [6.258646, 6.327814, 14.444326], [7.760337, 4.658436, 15.091176], [4.756955, 7.997193, 13.797476], [7.894754, 7.849868, 15.091176], [4.622537, 4.805761, 13.797476], [9.965648, 5.096252, 14.444326], [8.844827, 1.401563, 14.444326], [10.001981, 12.047814, 15.091176], [7.343135, 3.070941, 13.797476], [10.480935, 2.923616, 15.091176], [6.864181, 12.195139, 13.797476], [2.551644, 7.559378, 14.444326], [1.430822, 3.864688, 14.444326], [2.932513, 2.19531, 15.091176], [12.170959, 5.534067, 13.797476], [3.06693, 5.386742, 15.091176], [12.036542, 2.342635, 13.797476], [5.137824, 2.633126, 14.444326], [3.672466, 11.254066, 14.444326], [5.174157, 9.584688, 15.091176], [2.515311, 0.607815, 13.797476], [5.653111, 0.460491, 15.091176], [2.036357, 9.732013, 13.797476], [0.31, 0.17, 14.444326], [11.08647, 8.79094, 14.444326], [0.346333, 7.121562, 15.091176], [9.584779, 10.460319, 13.797476], [0.48075, 10.312994, 15.091176], [9.450362, 7.268887, 13.797476]]}, "relaxed": {"symbols": ["Se", "Mo", "Te", "Se", "Mo", "Te", "Se", "Mo", "Te", "Se", "Mo", "Te", "Se", "Mo", "Te", "Se", "Mo", "Te", "Se", "Mo", "Te", "Se", "Mo", "Te", "Se", "Mo", "Te", "Se", "Mo", "Te", "Se", "Mo", "Te", "Se", "Mo", "Te", "Se", "Mo", "Te", "Se", "Mo", "Te", "Se", "Mo", "Te", "Pd", "Pd", "S", "S", "S", "S", "Pd", "Pd", "S", "S", "S", "S", "Pd", "Pd", "S", "S", "S", "S", "Pd", "Pd", "S", "S", "S", "S", "Pd", "Pd", "S", "S", "S", "S"], "cell": [[12.241829, 0.0, 0.0], [-0.344537, 12.31563, 0.0], [0.0, 0.0, 22.055688]], "positions": [[4.342299, 10.130516, 10.495641], [2.943261, 11.50113, 8.873471], [4.340739, 10.123919, 7.015241], [7.627327, 9.303677, 10.49562], [6.229131, 10.674632, 8.870141], [7.631576, 9.302221, 7.015604], [10.918973, 8.483201, 10.491517], [9.516436, 9.858938, 8.87837], [10.916889, 8.484953, 7.01816], [1.961606, 7.656105, 10.4932], [0.56465, 9.035774, 8.877222], [1.962855, 7.663584, 7.015808], [5.247098, 6.830745, 10.478134], [3.848541, 8.215569, 8.877828], [5.24875, 6.845266, 7.013858], [8.531319, 6.008207, 10.485605], [7.138125, 7.390758, 8.874401], [8.536326, 6.0196, 7.01189], [11.817957, 5.183137, 10.461571], [10.419366, 6.571215, 8.872058], [11.82247, 5.200391, 7.009003], [2.865645, 4.374085, 10.48557], [1.470852, 5.748485, 8.868386], [2.868073, 4.379987, 7.003275], [6.150042, 3.557505, 10.470437], [4.751513, 4.928477, 8.862986], [6.158918, 3.562393, 7.001349], [9.449928, 2.731688, 10.487189], [8.046616, 4.104314, 8.866717], [9.444658, 2.73664, 7.000878], [0.503424, 1.909261, 10.464763], [11.331587, 3.278786, 8.858619], [0.494544, 1.913479, 7.0], [3.79366, 1.102701, 10.475398], [2.384776, 2.467848, 8.859976], [3.777339, 1.089539, 7.001842], [7.067729, 0.283058, 10.451789], [5.665892, 1.65039, 8.850573], [7.067181, 0.268097, 7.001363], [10.012855, 11.780535, 10.477117], [8.958326, 0.82958, 8.857368], [10.008171, 11.762008, 7.005168], [1.048281, 10.956486, 10.483672], [0.001317, 0.003469, 8.857782], [1.058103, 10.941576, 7.010109], [7.374424, 10.012419, 14.396076], [6.263094, 6.32555, 14.37503], [7.764981, 4.67117, 15.026157], [4.755884, 7.994745, 13.758318], [7.890692, 7.844104, 15.031161], [4.626622, 4.802099, 13.747531], [9.965813, 5.09591, 14.385685], [8.847187, 1.400324, 14.394389], [10.007005, 12.057247, 15.021424], [7.34676, 3.057359, 13.768943], [10.473972, 2.930315, 15.047206], [6.862197, 12.187518, 13.798762], [2.553116, 7.554686, 14.385227], [1.433893, 3.865913, 14.378465], [2.933771, 2.204783, 15.017214], [-0.065973, 5.538505, 13.784847], [3.068811, 5.385778, 15.026192], [12.022403, 2.350117, 13.761288], [5.135566, 2.628443, 14.377905], [3.675715, 11.253608, 14.383081], [5.1738, 9.593955, 15.035415], [2.50226, 0.593381, 13.760641], [5.638907, 0.465937, 15.051247], [2.042639, 9.725983, 13.760128], [0.303317, 0.169561, 14.37642], [11.093776, 8.790567, 14.391051], [0.35715, 7.14012, 15.055688], [9.575526, 10.441168, 13.772358], [0.480448, 10.320544, 15.025472], [9.455911, 7.269514, 13.760649]]}}, "notes_on_the_results": {"warnings": ["One barrier is too near zero for this method to settle the type of alignment."]}, "run_times": ["r²SCAN+rVV10 relaxation of a free sheet in VASP, on 9×9 k-points (3 atoms): 276 s on 16 vCPUs (Intel Xeon).", "r²SCAN and HSE06 bands of a free sheet in VASP, on 18×18 k-points (3 atoms): 312 s on 16 vCPUs (Intel Xeon).", "r²SCAN bands of a free sheet with spin–orbit coupling in VASP, on 36×36 k-points (3 atoms): 416 s on 16 vCPUs (Intel Xeon).", "r²SCAN+rVV10 relaxation of a free sheet in VASP, on 6×6 k-points (6 atoms): 737 s on 16 vCPUs (Intel Xeon).", "r²SCAN and HSE06 bands of a free sheet in VASP, on 10×8 k-points (6 atoms): 448 s on 16 vCPUs (Intel Xeon).", "r²SCAN bands of a free sheet with spin–orbit coupling in VASP, on 20×16 k-points (6 atoms): 824 s on 16 vCPUs (Intel Xeon).", "r²SCAN+rVV10 search for the stack's spacing in VASP, on 2×2 k-points (75 atoms): 4,229 s on 60 vCPUs (AMD EPYC).", "r²SCAN+rVV10 relaxation of the stack in VASP, on 2×2 k-points (75 atoms): 5,692 s on 60 vCPUs (Intel Xeon).", "r²SCAN+rVV10 energy and dipole of the stack in VASP, on 2×2 k-points (75 atoms): 1,498 s on 60 vCPUs (Intel Xeon).", "r²SCAN+rVV10 energy and dipole of the stack's lower sheet in VASP, on 2×2 k-points (45 atoms): 1,226 s on 60 vCPUs (AMD EPYC).", "r²SCAN+rVV10 energy and dipole of the stack's upper sheet in VASP, on 2×2 k-points (30 atoms): 889 s on 60 vCPUs (Intel Xeon)."]}